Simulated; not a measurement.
{"what": "One Ar atom of 25 eV hits fluorinated monoclinic HfO₂(-111), with 18.3 F per nm², after adding 6.1 HF per nm², along the normal, as an ion from a plasma would", "aimed_at": "a point 0.1 Å from the highest Hf atom", "series": "Other records change one of the energy, the projectile, the angle, the aim and the surface.", "method": "Born–Oppenheimer dynamics on r²SCAN forces from plane-wave PAW DFT in VASP, at a cutoff of 400 eV, with the PAW files F_GW_new, Hf_sv_GW, O_GW_new, H_GW and Ar_GW, the Γ point, Gaussian smearing of 0.08 eV and no dipole correction. Our script moved the atoms by velocity Verlet, with a varying time step. The slab was relaxed in r²SCAN, to forces of 0.04 eV/Å, and starts at rest, with no thermal or zero-point motion. The Ar arrives as a neutral atom with 25 eV far from the surface, and stands for an ion that has been neutralised on its way in. The atoms at the slab's back are on weak springs, with friction and a mass of at least 16 daltons, so that they take up the shock as a deep solid would. Atoms over 4.6 Å to the side of the first contact have a weaker friction, which takes up what would have spread sideways, unless the projectile has touched them or they're off their sites. Spin-polarised states are tried as atoms come loose. They're also tried every 70 steps while a bond is broken. From 76 fs on, up to 32 more trials come every four steps while a recoil of B, C, N, O, S, Se, Mo or W that has been torn from its bonds has no moment, or has come back with a high spin (when a lower one is tried), and up to 20 of them every ten steps while a bond is broken and there's no spin. A torn recoil counts as loose. If a trial's state is lower, and the atom or group that gains the moment is loose, that gets the difference back as motion, having been pulled back by too high a state. Otherwise the difference is lost. Whatever comes clear of the slab is taken out of the cell, and its energy is corrected for the rest of its way by calculating it and the slab apart. The run ends 60 fs after the last atom had 1 eV or was on its way out, or at a limit of time or steps. It goes on for up to 510 fs after the hardest collision while a halogen, or a projectile heavier than He, is driven in and most of the energy is potential, since it may then rebound. If a bond has changed, an atom other than H is over 2 Å from its place, or the slab has gained or lost an atom, it's then relaxed with its back held, which is a sudden quench.", "surface": "The slab was cut from the bulk crystal, with 3 trilayers, of which the lowest is held. Some of the top layer's O were each exchanged for two F, at places that were sought with the learned potential PET-MAD and ranked in r²SCAN+rVV10. That layer is an oxyfluoride, with about a quarter of the F below the surface. Its back has the same ending, which is held too. The modified layer is the lowest of 12,333 structures that a search on learned potentials tried, of which r²SCAN+rVV10 in our DFT code relaxed and ranked the best. It needn't be the form that a plasma leaves. The cell is Hf₃₆O₄₈F₅₆H₈, over 131 Å², and 13.8 Å thick. Here only 45 atoms count as its back, and the rest are free. Before the impact, as judged by distance, 56 of the cell's 56 F atoms are already bonded to the host.", "known_errors": "This is one trajectory, and no yield or mean. The first collision changes smoothly with the aim and the energy, but what leaves and what damage stays can change wholly with a shift of a few tenths of an Å, as a real surface's vibrations would bring. The surface is undamaged, where one under a plasma is soon disordered. The electrons stay in their ground state, so an ion's neutralisation energy and any heating of the electrons are left out. Along the part of its path that lies no more than 1 Å outside the slab, Lindhard and Scharff's formula puts the projectile's loss to them at 0.5 eV (2% of its energy), which is only a rough guide for so slow an atom, and ignores the slab's gap, which should lessen it. The usual cells' sizes and frictions were tested with the learned potential NEP89 and a ZBL repulsion, on 780 impacts of Ar at 25 to 75 eV on 13 surfaces, against cells of about 800 to 1,500 atoms, which for the amorphous ones were wider but no deeper. The projectile's fate was the same in 97%, and the energy that it kept differed by a mean 0.4% of the impact's. Where either cell lost an atom off its top, both lost as many in about 70%. The counts of broken bonds differed by 28% of their mean. This sort of impact hasn't been checked against measurements.", "doubts": ["Some of these results are doubtful; see the notes after them."], "depths": "Depths count down from the host's top, which is the highest atom of its own elements in the slab at rest, outside any loose molecule, and are negative above that. Bonds are judged by distance.", "first_atoms_near_the_line_of_flight_in_r²SCAN": [{"atom": "F", "depth_Å": -1.58, "off_the_line_by_Å": 1.11, "bonded_to": "1 Hf", "its_shortest_bond_Å": 1.89, "Bader_charge_e": -0.66}, {"atom": "F", "depth_Å": -1.25, "off_the_line_by_Å": 1.72, "bonded_to": "1 Hf and 1 H", "its_shortest_bond_Å": 1.02, "Bader_charge_e": -0.77}, {"atom": "Hf", "depth_Å": 0.0, "off_the_line_by_Å": 0.1, "bonded_to": "7 F", "its_shortest_bond_Å": 1.89, "Bader_charge_e": 2.83}, {"atom": "F", "depth_Å": 1.45, "off_the_line_by_Å": 1.32, "bonded_to": "1 Hf", "its_shortest_bond_Å": 1.57, "Bader_charge_e": -0.75}], "outcome_in_r²SCAN": "The Ar is reflected, and keeps 3.95 eV (15.8% of its energy). Nothing else leaves within 293 fs. Once relaxed, atoms of the slab that have moved by over 1 Å: 8 F and 2 H (the deepest began 2.2 Å beneath the host's top), of which 4 took a like atom's place (3 with no change of bonds, as when a group turns). The furthest move is 6.86 Å. Bonds between its remaining atoms that are broken: 2 Hf–F, 1 O–H and 1 F–H. New ones: 3 Hf–F and 1 F–H (0.98 to 2.45 Å). Still in the cell, but no longer within a bond's length of the slab: HF.", "the_trajectory_in_r²SCAN": {"fs": 293, "steps": 400, "the_projectile's_greatest_depth_Å": -1.71, "its_closest_approaches_Å": {"F": 1.72, "H": 2.86, "Hf": 1.81}, "what_came_clear": [{"what": "Ar", "through": "the top", "clear_after_fs": 96, "kinetic_energy_far_away_eV": 3.95, "degrees_from_the_normal": 14, "turned_by_degrees": 166, "cost_of_the_rest_of_its_way_when_taken_out_eV": 0.02}], "greatest_kinetic_energy_of_one_of_the_slab's_atoms_eV": {"O": {"in_the_trajectory": 0.92, "from_a_head-on_collision_of_two_free_atoms": 20.42}, "Hf": {"in_the_trajectory": 4.0, "from_a_head-on_collision_of_two_free_atoms": 14.94}, "F": {"in_the_trajectory": 9.25, "from_a_head-on_collision_of_two_free_atoms": 21.84}, "H": {"in_the_trajectory": 1.45, "from_a_head-on_collision_of_two_free_atoms": 2.4}}, "where_the_energy_is_at_the_end_eV": {"the_motion_of_all_that_left": 3.95, "the_motion_of_all_that_stayed": 7.98, "potential_energy": 9.9, "taken_up_by_friction": 4.19, "lost_by_the_total's_error": -1.03}, "some_steps": {"columns": ["fs", "the projectile's depth, Å", "its kinetic energy, eV", "its nearest atom, Å", "the slab's kinetic energy, eV", "the potential energy, eV"], "rows": [[1.2, -4.6, 25.02, "F 3.22", 0.0, -0.02], [7.1, -3.95, 24.87, "F 2.62", 0.0, 0.12], [13.0, -3.3, 23.46, "F 2.07", 0.05, 1.47], [19.1, -2.7, 17.63, "F 1.74", 1.55, 5.81], [27.4, -2.06, 9.01, "F 1.87", 9.45, 6.47], [35.5, -1.72, 0.82, "Hf 1.81", 12.22, 11.96], [47.0, -1.93, 3.25, "Hf 2.24", 12.14, 9.59], [60.9, -2.5, 4.0, "F 2.76", 13.21, 7.67], [75.1, -3.1, 4.0, "F 3.27", 10.44, 10.37], [88.8, -3.69, 3.99, "H 3.10", 10.82, 9.81], [129.3, null, null, null, 8.76, 11.3], [291.0, null, null, null, 8.66, 9.21]]}}, "the_hardest_collision": {"about": "The step with the greatest force on the projectile, before anything had left. Its potential energy counts from the slab at rest and the projectile far away, and is a single point in each method on r²SCAN's structures.", "fs": 35.5, "depth_Å": -1.72, "nearest_atom": "Hf", "distance_Å": 1.81, "r²SCAN_force_eV_per_Å": 30.6, "the_projectile's_kinetic_energy_eV": 0.82, "potential_energy_eV": {"r²SCAN": 11.96, "r²SCAN+rVV10": 11.82, "PBEsol": 11.44, "RPBE": 12.66}, "the_methods'_spread": "1.22 eV, which is 5% of the impact's energy"}, "afterwards": {"about": "The slab was relaxed in r²SCAN to forces of 0.06 eV/Å, which can leave a few tenths of an eV of strain. The lasting energy is that of this slab, and of each atom or group that was taken out, relaxed and at rest, over the untouched slab's and the free projectile's. The other methods' are single points on r²SCAN's structures.", "lasting_energy_eV (negative is downhill)": {"r²SCAN": 1.84, "r²SCAN+rVV10": 1.83, "PBEsol": 1.73, "RPBE": 1.6}, "methods_on_its_sign": "they agree", "starting_places_with_no_like_atom_within_1_Å": "4 F and 2 H", "the_furthest_moves_of_over_1_Å": ["F from -0.39 -1.04 1.58 to 0.22 -7.78 0.46", "H from -0.78 -4.78 -2.18 to -0.68 -7.52 0.16", "F from -4.09 -4.97 1.07 to -2.10 -6.92 -0.14", "F from 0.94 1.44 1.25 to 3.33 0.62 0.09", "F from 4.56 4.12 -0.52 to 2.42 2.84 0.06", "F from 1.89 3.36 0.28 to 2.59 5.68 1.07", "F from 1.95 -0.56 0.05 to 0.19 -0.33 1.21", "H from 1.36 2.27 0.84 to 2.91 1.53 0.01", "F from -1.52 1.41 0.66 to -1.35 1.51 -0.94", "F from -3.84 2.65 0.87 to -2.60 2.09 1.25"]}, "starting_structure": {"about": "36 atoms at and beneath the first contact, relaxed in r²SCAN. All places are in Cartesian Å, with x and y from the aim, and z from the host's top. The line of flight crosses x = y = 0 at z = 0.00.", "cell": [[11.87, 0.0, 0.0], [-4.945, 11.033, 0.0], [0.0, 0.0, 27.8]], "r²SCAN_gap_on_these_k-points_eV": 4.97, "atoms": ["F -0.39 -1.04 1.58", "F 0.94 1.44 1.25", "F -3.84 2.65 0.87", "H 1.36 2.27 0.84", "F -1.52 1.41 0.66", "F -4.26 -0.21 0.46", "F 1.89 3.36 0.28", "F 1.95 -0.56 0.05", "Hf -0.09 -0.03 0.00", "Hf -3.37 1.27 -0.32", "H 2.56 -0.81 -0.83", "F -1.92 -0.24 -0.91", "F 0.10 -1.72 -1.31", "F -5.20 1.71 -1.33", "F 0.47 1.24 -1.45", "F 3.22 -1.07 -1.77", "F -2.49 2.50 -1.79", "H -0.78 -4.78 -2.18", "H 0.01 2.48 -2.30", "F 2.51 3.95 -2.44", "F -3.80 0.27 -2.47", "F 1.70 -3.43 -2.47", "F 3.50 1.50 -2.49", "F -2.81 -2.19 -2.52", "O -0.95 -4.14 -2.89", "O -0.25 3.24 -2.90", "F -0.88 -0.52 -3.26", "Hf 0.06 -2.38 -3.33", "F 1.46 -0.82 -3.52", "Hf 3.41 -0.26 -3.71", "Hf -2.21 3.41 -3.71", "Hf -2.74 -0.55 -4.07", "O -1.99 1.45 -4.37", "F 2.19 1.55 -4.42", "O -1.60 -2.45 -4.64", "H 0.55 0.75 -4.79"]}, "notes_on_the_results": {"doubts": ["The total energy rose by up to 1.05 eV (4% of the impact's energy).", "The run reached its limit of steps at 293 fs, so more might yet have happened."]}, "run_times": ["r²SCAN relaxation in VASP (148 atoms): 2,878 s on 32 vCPUs (AMD EPYC).", "single points of a free atom or molecule in VASP, in several spin states (r²SCAN) (1 atoms): 32 s on 16 vCPUs (AMD EPYC).", "a leg of a r²SCAN trajectory in VASP, 8 runs (149 atoms): 5,029 to 7,490 s each on 32 vCPUs (AMD EPYC, Intel Xeon).", "single points in VASP (r²SCAN, r²SCAN+rVV10, PBEsol, RPBE), 3 runs (148 to 149 atoms): 509 to 657 s each on 32 vCPUs (AMD EPYC).", "single points of a free atom or molecule in VASP, in several spin states (r²SCAN, r²SCAN+rVV10, PBEsol, RPBE) (1 atoms): 54 s on 16 vCPUs (AMD EPYC).", "r²SCAN relaxation in VASP, after an impact (148 atoms): 7,262 s on 32 vCPUs (AMD EPYC).", "r²SCAN single point in VASP, with Bader's charges by critic2 (148 atoms): 503 s on 32 vCPUs (AMD EPYC)."]}